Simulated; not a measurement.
{"formula": "AuRhF6", "space_group": "C2/m", "property": "electric field gradients and quadrupole couplings", "method": {"name": "r²SCAN+rVV10", "program": "dft", "known_error": "These runs use's own PAW data, which differ from the ground state's."}, "notes": ["The gradients are for atoms at rest. Vzz is the tensor's principal value of largest size. A coupling is the size of eQVzz/h, for the isotope's tabulated quadrupole moment Q (Stone, IAEA, INDC(NDS)-0833, 2021). A site's number counts its element's sites in the structure's order.", "Spin–orbit coupling is left out, which can move the gradients at and beside Au. In our tests it moved some heavy elements' by next to nothing, and Bi's in Bi₂Se₃ by over half."], "caution": "Some of these results are doubtful; see the notes after them.", "structure": {"cell": {"a": 5.124, "b": 7.835, "c": 5.096, "beta": 95.86}, "sites": [["Au", "2a", 0, 0, 0], ["Rh", "2d", 0, 0.5, 0.5], ["F", "4i", 0.178, 0, 0.6744], ["F", "8j", 0.1743, 0.3416, 0.7465]], "relaxed_in": "r²SCAN+rVV10", "starting_structure": "a calculated one from the Alexandria database"}, "values": {"sites": {"Au": {"Vzz_1e21_V_per_m2": 37.1, "asymmetry": 0.87, "Vzz_axis": "towards a neighbouring F", "isotope": "197Au", "quadrupole_coupling_size_MHz": 490, "highest_NQR_line_MHz": 274}, "Rh": {"Vzz_1e21_V_per_m2": 7.52, "asymmetry": 0.92}, "F1": {"Vzz_1e21_V_per_m2": 24.1, "asymmetry": 0.41}, "F2": {"Vzz_1e21_V_per_m2": 14.3, "asymmetry": 0.96}}}, "ground_state": {"method": "r²SCAN+rVV10", "program": "dft", "energy_above_hull_meV_per_atom": 102, "magnetic_order": "none"}, "notes_on_the_results": {"notes": ["By Löwdin's projections in the DFT code, Au's d orbitals hold 9.11 electrons, and dxy + dx²−y² − (dxz + dyz)/2 − dz² is +0.74, with z along the axis of Vzz. These counts move charge from anions to cations, so they compare only between sites with like neighbours, and to about 0.03 electron. A positive imbalance makes Vzz more positive, but uneven p orbitals, which aren't counted, often outweigh it.", "The gradient at Au is less sure than the known error says. Those of linear gold(I) were 11 to 38% too small, and those of square-planar gold(III) up to 1.9 mm/s off, most of all where the measured one is near zero.", "Where the asymmetry is near 1, Vzz's sign and axis say little.", "The remaining notes are on the crystal's structure and ground state.", "In r²SCAN+rVV10, a gap as narrow as this crystal's is often half the real one, or less."]}, "run_times": {"this_property": ["r²SCAN+rVV10 single point with electric field gradients (8 atoms, 384 k-points): 26 s on 4 vCPUs (Intel Xeon).", "r²SCAN+rVV10 single point (8 atoms, 384 k-points): 21 s on 4 vCPUs (AMD EPYC).", "Together these used 3.1 vCPU-minutes."]}}